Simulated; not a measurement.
{"title": "BH₃(g) → BH₂* + H*, at the two atoms of one dimer (bare Si and bare Si) on Si(001)-2×1, with one Sn atom in the nearest like top site that isn't bonded to the site", "sort": "dissociative adsorption", "process": "epitaxy on Si from the vapour, or its doping, pretreatment or contamination", "equation": "BH₃(g) → BH₂* + H*", "surface": "Si(001)-2×1, with one Sn atom in the nearest like top site that isn't bonded to the site: rows of dimers, eight to a cell. It is clean. The site is the two atoms of one dimer (Si and Si), which are bare. In the equation, * marks a group on the surface.", "molecules": ["borane"], "series": [{"series": "dissociative adsorption, as a guest atom changes (reaction: BH₃(g) → BH₂* + H*; crystal: Si; face: (001)-2×1; cover of the other sites: none; at the two atoms of one dimer (bare Si and bare Si))", "what_changes": "a guest atom", "here": "with one Sn atom in the nearest like top site that isn't bonded to the site"}, {"series": "dissociative adsorption, as the reaction changes (crystal: Si; face: (001)-2×1; cover of the other sites: none; a guest atom: with one Sn atom in the nearest like top site that isn't bonded to the site; at the two atoms of one dimer (bare Si and bare Si))", "what_changes": "the reaction", "here": "BH₃(g) → BH₂* + H*"}], "method": {"slab": "The slab has 7 atomic layers, and was built at the bulk's r²SCAN+rVV10 lattice constants. Its lowest two layers are held, as is the underside's ending of H. The top's reconstruction and cover were chosen, and weren't tested against others. For this record DFT relaxed all but the 64 held atoms of the slab's 144 (SnSi₁₁₁H₃₂), in a periodic cell of 15.37 by 15.37 Å at 90° (2.36 nm²) that is 25 Å high.", "dft": "Plane-wave PAW DFT in our DFT code, with a cutoff of 510 eV (around which the plane waves fade out), the single k-point (0.25, 0.25), Gaussian smearing of 0.02 eV and a dipole correction. Each gas is one molecule in a box, at the same cutoff. Structures were converged on r²SCAN+rVV10's own forces, to 0.03 eV/Å unless a doubt says otherwise, by our optimiser, in which a learned potential only chooses the next point. Each energy is then a single point with a search for lower electronic states, magnetic ones included. The values in HSE06-D3(BJ), rev-vdW-DF2 and RPBE are such single points on r²SCAN+rVV10's structures, and not those methods' own minima or saddles. RPBE has no dispersion term, so can put a state that dispersion binds, as it does a large adsorbed molecule, far too high.", "search": "Paths were searched with the potential PET-MAD (PET-MAD-S 1.6, learned from r²SCAN without spin), with D3(BJ) added. From 2 choices of reacting atoms it relaxed 210 poses with the bonds half made, tried to climb from 20 of them to saddles, and drove the bonds from 20 other starts, and found 16 paths, repeats included. Some of those tries were on this slab with its other bare atoms of group IV capped by H, since the potential can let them catch the fragments. A saddle from there was only a first guess on the bare slab. 4 of the lowest paths were then tried in DFT. The record gives one that runs downhill from the gas if there is one, and otherwise the lowest, preferring those without side reactions. Each saddle has a negative curvature in DFT, and was followed down on both sides. A lower path, or another reaction altogether, may exist. Any barrier between the gas and the path's start wasn't searched for in DFT. For the product, DFT also began from a like step's form, with this step's elements put in and relaxed on a learned potential.", "zero_point_terms": "They are harmonic, from the vibrations of 10 atoms at and around the reacting bonds, with all the others held. Each is for r²SCAN+rVV10's own states, and needn't suit a method whose value is between others.", "warnings": "The optimiser's points go through the program's interface for dynamics, which can warn of a trajectory's energy whenever the search jumps to an unrelated structure. A real change of electronic state at a given structure shows against its single point, and is then listed as a doubt."}, "known_errors": ["This sort of step missed our check against measurements. Against 3 measured activation energies of hydrides' and HCl's sticking on Si(001) and Ge(001), with zero-point terms added and the lowest of our mechanisms for each, r²SCAN+rVV10 was off by 0.33 eV on average (98% of their mean size), and too low in each. On the same structures the error was 0.26 eV (77%) in HSE06-D3(BJ), 0.21 eV (62%) in rev-vdW-DF2, 0.19 eV (57%) in RPBE. An apparent activation energy of sticking is only a rough measure of the saddle's energy from the gas.", "In 94 random steps of this kind, a second search with two to four times the tries found a path more than 0.1 eV lower, or one with no barrier, in 6, where barriers averaged 1.0 eV. Six slower ones hadn't ended, and neither search can find a mechanism that wasn't among its routes.", "On our structures, mostly of non-metals, VASP's single points repeated 133 of r²SCAN+rVV10's barriers to 0.008 eV on average (1% of their mean size), and 159 reaction energies to 0.012 eV (1%). A finer k-mesh moved such values by under 0.01 eV on average (under 1%), and by 0.17 eV at most.", "Energies are electronic ones, extrapolated to no smearing, with no zero-point, thermal or entropy terms and no spin–orbit coupling. They hold for this slab and coverage, and the slab's size wasn't varied for this case."], "doubts": ["Some of these results are doubtful; see the notes after them."], "reacting_bonds": {"site_and_mechanism": "BH₂ goes to a surface Si atom and H to the other", "bonds_to_form": ["B145–Si12", "H146–Si11"], "bonds_to_break": ["B145–H146"]}, "outcome": "One saddle was found on the path.", "values": [{"quantity": "barrier", "definition": "The energy of the saddle less that of the path's start.", "eV": {"r²SCAN+rVV10": 0.09, "HSE06-D3(BJ)": 0.1, "rev-vdW-DF2": 0.09, "RPBE": 0.1}, "agreement": "The slab's 3 methods with dispersion span 0.01 eV.", "zero_point_term_to_add_eV": {"r²SCAN+rVV10": -0.05}}, {"quantity": "saddle's energy from the gas", "definition": "The energy of the saddle less that of the reactants apart. It's negative where the saddle lies below the gas's level.", "eV": {"r²SCAN+rVV10": -2.07, "HSE06-D3(BJ)": -2.02, "rev-vdW-DF2": -1.85, "RPBE": -1.51}, "agreement": "The slab's 3 methods with dispersion agree on the sign, and span 0.22 eV, or 11% of r²SCAN+rVV10's value. RPBE, without dispersion, has the same sign as r²SCAN+rVV10.", "zero_point_term_to_add_eV": {"r²SCAN+rVV10": 0.06}}, {"quantity": "reverse barrier", "definition": "The energy of the saddle less that of the path's end.", "eV": {"r²SCAN+rVV10": 0.02, "HSE06-D3(BJ)": 0.01, "rev-vdW-DF2": 0.03, "RPBE": 0.04}, "agreement": "The slab's 3 methods with dispersion span 0.02 eV.", "zero_point_term_to_add_eV": {"r²SCAN+rVV10": -0.01}}, {"quantity": "adsorption energy", "definition": "The energy of the path's start less that of the reactants apart. It's negative where the gas binds. In that state Si12–B145 formed already, though none of the step's bonds has parted. Only places near the reacting sites were searched.", "eV": {"r²SCAN+rVV10": -2.16, "HSE06-D3(BJ)": -2.13, "rev-vdW-DF2": -1.94, "RPBE": -1.61}, "agreement": "The slab's 3 methods with dispersion agree on the sign, and span 0.22 eV, or 10% of r²SCAN+rVV10's value. RPBE, without dispersion, has the same sign as r²SCAN+rVV10.", "zero_point_term_to_add_eV": {"r²SCAN+rVV10": 0.1}}, {"quantity": "reaction energy", "definition": "The energy of the path's end less that of the reactants apart. It's negative where the step releases energy. The product is the minimum in which this path ends, and may not be the lowest.", "eV": {"r²SCAN+rVV10": -2.09, "HSE06-D3(BJ)": -2.03, "rev-vdW-DF2": -1.88, "RPBE": -1.55}, "agreement": "The slab's 3 methods with dispersion agree on the sign, and span 0.21 eV, or 10% of r²SCAN+rVV10's value. RPBE, without dispersion, has the same sign as r²SCAN+rVV10.", "zero_point_term_to_add_eV": {"r²SCAN+rVV10": 0.07}}, {"quantity": "reaction energy to the lowest product found", "definition": "The same equation's energy, to the lowest product found, which DFT relaxed from a form that this or a like step had reached. This case's series take this value. Its route or site, before it relaxed: BH₂ goes to a surface Si atom and H to the other. In it Si11 is bonded to H146, Si27, Si23 and Si12; Si12 is bonded to B145, Si24, Si11 and Si28; B145 is bonded to H147, H148, Si12, Si28 and Si16; H146 is bonded to Si11.", "eV": {"r²SCAN+rVV10": -2.4, "HSE06-D3(BJ)": -2.29, "rev-vdW-DF2": -2.18, "RPBE": -1.78}, "agreement": "The slab's 3 methods with dispersion agree on the sign, and span 0.22 eV, or 9% of r²SCAN+rVV10's value. RPBE, without dispersion, has the same sign as r²SCAN+rVV10."}], "notes": ["No rate is given, since the barrier or the vibrations that were calculated don't support one.", "HSE06-D3(BJ)'s values are less sure, since the program warned of the surface before the step, the path's start, the saddle and the path's end (dispersion reference change)."], "states": {"about": "All of these are r²SCAN+rVV10's, unless a key names another method. An atom's number is its place in the cell, and a bonded neighbour is any atom within about 1.3 times the sum of the covalent radii, which at a saddle can be a mere contact. Energies count from the surface before the step, with any arriving gas far away. An imaginary wavenumber is from DFT's curvature along a direction that the optimiser's model gave, so its size is a lower limit. Stiff vibrations are the harmonic ones above 1300 cm⁻¹, of the atoms around the reacting bonds alone. Bader's charges are left out where their basins were doubtful, and on a slab with covalent bonds between like atoms, where their signs can mislead. Löwdin's are on another scale, and are too positive by the electrons that their orbitals miss, as their mean shows. A slab's gap and edges are those of the whole thin slab at its k-points, surface states and underside included, so they aren't the material's own. Those points omit Γ, so they can overstate even the slab's gap, and serve only to compare states. Where a molecule has no bound empty level, its LUMO is a state of its box. The dipole is the whole cell's, and is positive where its positive end is on top.", "in_order": [{"state": "the surface before the step", "is": "a minimum", "bonded_neighbours_Å": {"Si11": "Si23 2.31, Si27 2.31, Si12 2.34", "Si12": "Si11 2.34, Si28 2.38, Si24 2.39"}, "loewdin_charges_e": {"Si11": 0.24, "Si12": -0.13, "mean of all atoms": 0.04}, "gap_eV": {"r²SCAN+rVV10": 0.61, "HSE06-D3(BJ)": 0.98}, "band_edges_from_the_vacuum_eV": {"r²SCAN+rVV10": {"highest_filled": -5.31, "lowest_empty": -4.7}, "HSE06-D3(BJ)": {"highest_filled": -5.47, "lowest_empty": -4.48}}, "dipole_e_Å": -0.27}, {"state": "the arriving gas", "is": "a molecule of BH₃", "lengths_Å": {"B145–H146": 1.19}, "stiff_vibrations_per_cm": [2560, 2691, 2692], "bonded_neighbours_Å": {"B145": "H147 1.19, H148 1.19, H146 1.19", "H146": "B145 1.19"}, "loewdin_charges_e": {"B145": 0.02, "H146": 0.06, "mean of all atoms": 0.05}, "homo_lumo_gap_eV": {"r²SCAN+rVV10": 6.27, "HSE06-D3(BJ)": 7.17}}, {"state": "the path's start", "is": "a minimum", "energy_eV": -2.16, "lengths_Å": {"B145–Si12": 2.03, "H146–Si11": 1.61, "B145–H146": 1.41}, "stiff_vibrations_per_cm": [1353, 1692, 2526, 2620], "bonded_neighbours_Å": {"Si11": "H146 1.61, B145 2.28, Si23 2.33, Si27 2.34, Si12 2.36", "Si12": "B145 2.03, Si28 2.34, Si24 2.35, Si11 2.36", "B145": "H147 1.20, H148 1.20, H146 1.41, Si12 2.03, Si11 2.28", "H146": "B145 1.41, Si11 1.61"}, "loewdin_charges_e": {"Si11": 0.31, "Si12": 0.16, "B145": -0.48, "H146": 0.09, "mean of all atoms": 0.04}, "gap_eV": {"r²SCAN+rVV10": 0.64, "HSE06-D3(BJ)": 1.02}, "dipole_e_Å": -0.31, "other_bonds_since_the_reactants": "Si11–B145 formed"}, {"state": "the saddle", "is": "a saddle", "energy_eV": -2.07, "lengths_Å": {"B145–Si12": 1.96, "H146–Si11": 1.52, "B145–H146": 1.96}, "angles_deg": {"H146–B145–Si12": 103, "B145–H146–Si11": 90}, "imaginary_wavenumber_per_cm": 268, "stiff_vibrations_per_cm": [2024, 2561, 2657], "bonded_neighbours_Å": {"Si11": "H146 1.52, Si23 2.34, Si27 2.34, Si12 2.43, B145 2.49", "Si12": "B145 1.96, Si28 2.35, Si24 2.35, Si11 2.43", "B145": "H147 1.19, H148 1.19, Si12 1.96, Si11 2.49", "H146": "Si11 1.52"}, "loewdin_charges_e": {"Si11": 0.22, "Si12": 0.19, "B145": -0.34, "H146": 0.01, "mean of all atoms": 0.04}, "gap_eV": {"r²SCAN+rVV10": 0.65, "HSE06-D3(BJ)": 1.03}, "dipole_e_Å": -0.29}, {"state": "the path's end", "is": "a minimum", "energy_eV": -2.09, "lengths_Å": {"B145–Si12": 1.94, "H146–Si11": 1.5, "B145–H146": 2.49}, "stiff_vibrations_per_cm": [2123, 2567, 2660], "bonded_neighbours_Å": {"Si11": "H146 1.50, Si23 2.35, Si27 2.35, Si12 2.47", "Si12": "B145 1.94, Si28 2.35, Si24 2.36, Si11 2.47", "B145": "H147 1.19, H148 1.19, Si12 1.94", "H146": "Si11 1.50"}, "loewdin_charges_e": {"Si11": 0.19, "Si12": 0.21, "B145": -0.28, "H146": -0.02, "mean of all atoms": 0.04}, "gap_eV": {"r²SCAN+rVV10": 0.65, "HSE06-D3(BJ)": 1.03}, "dipole_e_Å": -0.29}]}, "structures": {"about": "Positions in Å of the reacting groups and the atoms that hold them, with the vacuum along +z. The slab is periodic in its plane, so two bonded atoms may be printed a cell apart. The minima and saddles are r²SCAN+rVV10's.", "the path's start": "Si11 8.47 7.70 14.72; Si12 10.82 7.69 14.98; Si23 7.77 5.67 13.82; Si24 11.45 5.78 13.77; Si27 7.81 9.74 13.79; Si28 11.42 9.60 13.76; B145 9.68 7.69 16.66; H146 8.31 7.71 16.32; H147 9.70 8.73 17.25; H148 9.68 6.64 17.24", "the saddle": "Si11 8.38 7.70 14.85; Si12 10.81 7.69 14.97; Si23 7.78 5.69 13.82; Si24 11.44 5.77 13.76; Si27 7.82 9.71 13.79; Si28 11.41 9.60 13.75; B145 9.99 7.69 16.76; H146 8.07 7.71 16.34; H147 9.83 8.73 17.32; H148 9.82 6.65 17.32", "the path's end": "Si11 8.34 7.70 14.93; Si12 10.82 7.68 14.98; Si23 7.79 5.71 13.82; Si24 11.44 5.77 13.75; Si27 7.82 9.69 13.79; Si28 11.41 9.60 13.75; B145 10.27 7.69 16.84; H146 7.83 7.71 16.34; H147 10.06 8.73 17.39; H148 10.06 6.65 17.40"}, "notes_on_the_results": {"doubts": ["The program warned of the lowest product in HSE06-D3(BJ) (dispersion reference change)."]}, "run_times": ["relaxations with the learned potential PET-MAD and D3(BJ) (144 atoms): 76 s on 8 vCPUs (AMD EPYC).", "r²SCAN+rVV10 relaxation in our DFT code, with the learned potential PET-MAD choosing the steps, 14 runs (144 to 148 atoms): 79 to 259 s each on 16 vCPUs (AMD EPYC, AMD EPYC 9755, Intel Xeon, Intel Xeon 6975P-C).", "r²SCAN+rVV10 single point in our DFT code, with a search for lower electronic states, 17 runs (144 to 148 atoms): 168 to 699 s each on 16 vCPUs (AMD EPYC, Intel Xeon, Intel Xeon 6975P-C).", "search for the step's paths with the learned potential PET-MAD and D3(BJ), 2 runs (148 to 162 atoms): 3,650 to 4,436 s each on 16 vCPUs (AMD EPYC).", "r²SCAN+rVV10 relaxation of a molecule in our DFT code, with the learned potential PET-MAD choosing the steps (4 atoms): 18 s on 8 vCPUs (AMD EPYC).", "r²SCAN+rVV10 single point of a molecule in our DFT code, with a search for lower electronic states (4 atoms): 20 s on 8 vCPUs (AMD EPYC).", "r²SCAN+rVV10 search for saddles and their ends in our DFT code, with the learned potential PET-MAD choosing the steps (148 atoms): 957 s on 16 vCPUs (AMD EPYC).", "search for the lowest product with the learned potential PET-MAD and D3(BJ) (148 atoms): 262 s on 16 vCPUs (Intel Xeon).", "rev-vdW-DF2 single point in our DFT code, with a search for lower electronic states, 2 runs (144 to 148 atoms): 95 to 106 s each on 16 vCPUs (AMD EPYC, Intel Xeon 6975P-C).", "RPBE single point in our DFT code, with a search for lower electronic states, 2 runs (144 to 148 atoms): 77 to 83 s each on 16 vCPUs (AMD EPYC, Intel Xeon 6975P-C).", "HSE06-D3(BJ) single point in our DFT code, with a search for lower electronic states (148 atoms): 22 s on one H100.", "rev-vdW-DF2 single point of a molecule in our DFT code, with a search for lower electronic states (4 atoms): 9 s on 8 vCPUs (AMD EPYC).", "RPBE single point of a molecule in our DFT code, with a search for lower electronic states (4 atoms): 6 s on 8 vCPUs (AMD EPYC).", "HSE06-D3(BJ) single point of a molecule in our DFT code, with a search for lower electronic states (4 atoms): 12 s on 8 vCPUs (AMD EPYC).", "HSE06-D3(BJ) single point in our DFT code, with a search for lower electronic states (144 atoms): 29 s on one H200.", "rev-vdW-DF2 single points on 3 structures in our DFT code, with a search for lower electronic states (148 atoms): 370 s on 16 vCPUs (AMD EPYC).", "RPBE single points on 3 structures in our DFT code, with a search for lower electronic states (148 atoms): 261 s on 16 vCPUs (AMD EPYC).", "HSE06-D3(BJ) single points on 3 structures in our DFT code, with a search for lower electronic states (148 atoms): 70 s on one H200.", "r²SCAN+rVV10 force constants by finite differences in our DFT code, 4 runs (144 to 148 atoms): 475 to 986 s each on 16 vCPUs (AMD EPYC).", "r²SCAN+rVV10 force constants by finite differences in our DFT code (4 atoms): 39 s on 8 vCPUs (AMD EPYC)."]}